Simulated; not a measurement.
{"formula": "RbCuPuCl5", "space_group": "C2/c", "property": "relaxed structure and formation energy", "method": {"name": "r²SCAN+U (U = 1 eV on Pu)", "program": "dft", "known_error": "On 18 oxides and halides of Np and Pu in our tests, each left out of the fit of its elements' energies, it missed measured formation enthalpies by 0.04 eV per atom on average, but, partly against estimated enthalpies, it put some halides 0.05 to 0.27 too low."}, "notes": ["A learned potential took the relaxation's first steps, and DFT finished it. No distortion of lower symmetry was looked for, except any that an order of spins or orbitals brings, so the crystal may be unstable against one.", "The values with spin–orbit coupling rest on a further run, with no atom moved and the spins started along c. All the others leave it out.", "The hull is built from a list of measured and predicted phases of these elements, in the same method. Most of those were relaxed by a learned potential and then loosely by DFT, which in a few left the potential's cell as it was.", "The energies of the metals with a U, and of O₂, F₂ and Cl₂, each have a shift that is fitted to measured formation enthalpies.", "The density takes Pu's mass number as 244.", "A label such as Cl1 counts that element's sites, in the structure's order.", "The formation energy is relative to bcc Rb, fcc Cu, Pu's fitted energy and Cl₂'s fitted energy.", "Our list of phases has no other structure of this formula, so none was compared.", "r²SCAN binds monovalent Cu in halides too weakly against divalent Cu and the metal, by 0.3 to 0.5 eV for each Cu atom in our tests against measurement. So it makes the real CuCl, CuBr and CuI unstable, and halides with less Cu too stable.", "The moments on plutonium are the spins alone, without the orbital moment, which opposes the spin and is usually as large or larger. The real moments on plutonium, and their order, may be quite different, or they may vanish. With five 5f electrons plutonium's real moment is about 1 μB at most, and with six it is zero, so a larger spin here doesn't mean a larger real moment.", "Plutonium has no stable isotope, so this crystal is radioactive.", "The formation energy isn't corrected for spin–orbit coupling.", "In our tests on NpO₂ and PuO₂, the gap in r²SCAN+U was 0.9 to 1.4 eV too narrow (against the measured gaps in McCleskey et al., J. Appl. Phys. 113, 013515, 2013).", "r²SCAN+U can choose the wrong magnetic order, or give one to a crystal that really has none."], "caution": "Some of these results are doubtful; see the notes after them.", "structure": {"cell": {"a": 8.906, "b": 11.903, "c": 10.118, "beta": 112.54}, "sites": [["Rb", "4e", 0, 0.3571, 0.25], ["Cu", "4e", 0, 0.6935, 0.25], ["Pu", "4a", 0, 0, 0], ["Cl", "4e", 0, 0.0885, 0.25], ["Cl", "8f", 0.1119, 0.2058, 0.6155], ["Cl", "8f", 0.19, 0.4218, 0.9235]], "relaxed_in": "r²SCAN+U (U = 1 eV on Pu)", "before_relaxation": {"source": "a calculated one from the Alexandria database", "space_group": "C2/c", "cell": {"a": 9.025, "b": 12.057, "c": 10.21, "beta": 113.23}, "sites": [["Rb", "4e", 0, 0.3486, 0.25], ["Cu", "4e", 0, 0.6909, 0.25], ["Pu", "4a", 0, 0, 0], ["Cl", "4e", 0, 0.0791, 0.25], ["Cl", "8f", 0.1036, 0.2059, 0.6125], ["Cl", "8f", 0.1902, 0.4274, 0.917]]}}, "values": {"formation_energy_eV_per_atom": -1.916, "energy_above_hull_meV_per_atom": 53, "band_gap_eV": 1.11, "gap_is_direct": false, "least_direct_gap_eV": 1.15, "density_g_per_cm3": 3.82, "volume_Å3_per_atom": 30.96, "magnetic_order": "ferromagnetic", "kind_of_order_is_decided_in_this_method": false, "net_moment_μB_per_formula_unit": 5.0, "band_gap_with_spin_orbit_eV": 1.23, "dimensions_of_bonding": 3, "is_polar": false, "nearest_neighbours_Å": {"Cu–Cl": 2.31, "Pu–Cl": 2.73, "Rb–Cl": 3.2}, "neighbours": {"Rb": "7 Cl (5 at 3.20 to 3.28 and 2 at 3.88 Å) [2 more Cl at 4.32 Å]", "Cu": "4 Cl (2 at 2.31 and 2 at 2.36 Å) [CuCl₄ tetrahedron, angles 102 to 117°]", "Pu": "6 Cl (4 at 2.73 and 2 at 2.74 Å) [PuCl₆ octahedron, angles 85 to 95°]", "Cl1": "2 Pu at 2.74 Å (135° apart) and 1 Rb at 3.20 Å", "Cl2": "1 Cu at 2.31 Å, 1 Pu at 2.73 Å and 2 Rb at 3.28 and 3.88 Å", "Cl3": "1 Cu at 2.36 Å, 1 Pu at 2.73 Å and 1 Rb at 3.26 Å"}, "lowest_mixture_of_other_formulas": [{"formula": "Rb2PuCl5", "space_group": "Pnma", "share_of_atoms": 0.5, "formation_energy_eV_per_atom": -2.41, "structure_is_from": "the Materials Project"}, {"formula": "PuCl3", "space_group": "P6_3/m", "share_of_atoms": 0.25, "formation_energy_eV_per_atom": -2.461, "structure_is_from": "the Materials Project"}, {"formula": "Cu3Cl4", "space_group": "I-42m", "share_of_atoms": 0.219, "formation_energy_eV_per_atom": -0.68, "structure_is_from": "OQMD"}, {"formula": "Cu", "share_of_atoms": 0.031}], "energy_above_that_mixture_meV_per_atom": 53}, "notes_on_the_results": {"notes": ["Through its 4 Cl, Cu shares corners with 4 Pu. Through its 6 Cl, Pu shares corners with 4 Cu and 2 Pu (Pu–Cl–Pu 135°). That count leaves out Rb.", "The magnetic order is undecided, since the lowest states are too close to rank with confidence.", "Occupations of the f shells' natural orbitals, out of 1 for each spin, with U = 1 eV on Pu: Pu, majority 1.00, 0.99 × 4, 0.08 × 2 and minority 0.04 × 2, 0.03, 0.02, 0.01 × 2, 0.00. These 5f orbitals are found without spin–orbit coupling, which would mix them, so the real states are combinations of them.", "The electrons with a U may settle in several states, and this is the lowest that a search found in this cell.", "The band gap is indirect, from Γ to the zone-boundary point k = (0, 1, 0). Both edges of the gap belong to the majority spin. The least direct gap within one spin lies at Γ. Here k is in the reciprocal axes of the conventional cell."]}, "run_times": {"relaxation_and_ground_state": ["The learned potential PET-OMat, first guess at the structure, which DFT may not use (16 atoms): 8 s on 4 vCPUs (Intel Xeon).", "r²SCAN+U single point, 9 runs (16 atoms, spin-polarised): from 41 s (12 k-points, light settings) to 2.1 min (3×3×3 k-mesh) on 4 vCPUs (Intel Xeon), summing to 12 min.", "r²SCAN+U single point, 11 runs (spin-polarised): from 17 s (16 atoms, 3×3×3 k-mesh, light settings) to 4.9 min (32 atoms, 48 k-points) on 16 vCPUs (Intel Xeon), summing to 18 min.", "r²SCAN+U search for the lowest filling of the orbitals, 2 runs (16 atoms, 9 k-points, spin-polarised, light settings): 57 to 61 s each on 4 vCPUs (Intel Xeon).", "r²SCAN+U relaxation (16 atoms, 3×3×3 k-mesh, spin-polarised, 8 steps): 3.6 min on 16 vCPUs (AMD EPYC).", "r²SCAN+U single point with band energies, 3 runs (16 atoms, spin-polarised): from 44 s (16 k-points, bands at 13 k-points) to 2.6 min (96 k-points, bands at 55 k-points) on 16 vCPUs (Intel Xeon), summing to 5.5 min.", "r²SCAN+U+SOC single point with band energies, 2 runs (16 atoms, 16 k-points): 3.2 min (bands at 13 k-points) and 19 min (with a search for the band edges over many further k-points) on 16 vCPUs (Intel Xeon).", "Together these used 14 vCPU-hours."]}}